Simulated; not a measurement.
{"film": "amorphous InGaZnO₄", "defect": "one added H", "series": "Added H atoms in amorphous InGaZnO₄, from site to site", "method": "Plane-wave PAW DFT in our DFT code, at the one k-point (¼, ¼, ¼) and at the film's own fixed lattice. r²SCAN found the structures, with the middle of a smooth cutoff at 330 eV in the searches and then at 540 eV. HSE06, DD-PBE0 and HISS are single points at those structures, at 510 eV. DD-PBE0 has 1/ε∞ = 0.276 of exact exchange, by the film's calculated ε∞, and HISS is a double range-separated hybrid. An even number of electrons was relaxed without spin, and then tested for a lower magnetic state in r²SCAN, but in the hybrids only at saddles with a narrow gap. \"HSE06, relaxed\" is no single point, but has each structure converged again in HSE06. At each charge DFT relaxed starting structures about the site, and for a full shell that stayed there a learned potential proposed more. The lowest form at the site was taken, which needn't be the lowest in the cell. Where hops were searched, it then settled, step by step, into any lower minimum that it reaches with its electrons kept, either over less than 0.2 eV or, if that minimum is no hop away, by a way no higher than its lowest hop. Values are for the settled form unless they say otherwise. H was searched throughout one sphere, of radius 3.5 Å about an O, so its forms lie at different places. At +1 it's a hydroxyl. At −1 it was searched as H⁻ on metal, and separately as a hydroxyl beside two electrons that metals trap within 4.2 Å of the H, and a level takes the lower of those in each method unless it says otherwise. That second search mostly began by drawing two metals together as the O between them made way. It had no learned potential, hops or settling, so how fast its form arises is unknown, and charge 0 wasn't started from it. A formation energy has the Fermi level at the conduction edge, counts O from ½O₂ and H from ½H₂ at rest, and has Kumagai and Oba's correction for a charge's images. A level (q/q′) is the Fermi level at which those charges tie. Levels are counted from the same method's conduction edge in the perfect cell, with its atoms at rest, so a negative one is in the gap and a positive one in the band. That edge is at Γ, from a 2×2×2 mesh. Electrons that spread over more than a quarter of the atoms are the band's, and give no value. Atoms' shares and charges, lengths and harmonic wavenumbers are r²SCAN's. A free energy adds the ideal gas and three modes for each atom that comes or goes, and no other change in the film's vibrations or edges. To see whether the glass itself had relaxed, each full shell's form was undone, with any missing O put back in the best of up to 25 holes. A form one hop away wasn't, and may include such a gain. It's the end of one of the lowest few hops, and others may end lower. In, Ga and Zn count as bonded to O within 2.65, 2.35 and 2.5 Å, and to H within 2.45, 2.2 and 2.25. A bond to O is broken or made if it passes that by 0.15 Å on both sides. Coordinates are in Å from the O, the vacant site, the H or the middle of two H.", "film's_making": "The film is modelled by 8 cubic, periodic and stoichiometric cells of 168 atoms, with no surface and no hydrogen of their own. A learned potential cooled each from a melt, at 10 K/ps from 1,900 to 700 K, at no pressure. r²SCAN relaxed the cells to zero pressure, though a cube keeps a shear stress of about 1 GPa, and aged them: it put a vacancy (neutral, and +2) or a proton at each O, or a hydride beside each metal atom, relaxed, undid that and relaxed again, and kept any form that was over 0.04 eV lower with no O–O or metal–metal bond. A wider search can still find lower ones. A sputtered or ALD film isn't made so, and its structure may differ.", "known_errors": "At 34 sites r²SCAN's search was repeated with twice the effort and another seed. Of their 60 forms, 49 kept their energy within 0.05 eV. Seven came out lower, by up to 0.4 eV (about 30% of r²SCAN's gap), and four higher, by up to 0.75. Forms in five compositions were relaxed again in cells eight times as large, in r²SCAN at the lower cutoff and with no new search. Some bare vacancies then gave their electrons to the band, and fell by 0.4 to 1.5 eV (30% of r²SCAN's gap or more), so the small cell can hold forms that a film wouldn't. They were all three neutral ones whose filled level lay within 0.3 eV of the conduction edge, three of 13 from there to 0.7, and seven of nine at +1 within 0.6, but none of 13 deeper forms. With electrons kept at the defect, 39 levels moved by 0.05 eV (root mean square; 4% of that gap), and 81 formation energies by 0.06, but 20 others, in which more than five atoms move over 0.5 Å, by 0.18 (15%). At the same structures, 16 r²SCAN levels differed in VASP by 0.04 eV, and 40 formation energies by 0.07 (root mean squares; 3 and 5% of the gap). From each method's conduction edge, 29 levels lay on average 0.57 eV higher in r²SCAN than in the RPA with G₀W₀'s edge, and 0.40 higher in HSE06 (19 and 14% of G₀W₀'s gap). DD-PBE0's and HISS's differed from the RPA's by 2 and 5% of it (root mean squares), though their gaps are 17% wider. Those tests were made before the hydroxyl was searched at −1. With about twice the starts its energy stayed within 0.05 eV at 17 of 24 sites, fell at six, by up to 0.3 eV (about 25% of r²SCAN's gap), and rose at one, by 0.4. A site then also starts from the whole cell's other minima, which lowered about one in eight, by a median of 0.3 eV and up to 1.2. Others may be missed by as much. In cells eight times as large, 20 forms with two electrons trapped beside one H were relaxed again too. Five of the nine whose filled level lay over r²SCAN's conduction edge or within 0.3 eV of it gave them to the band, but none of 11 deeper ones. With their electrons kept, their levels moved by 0.05 eV (root mean square; 3% of r²SCAN's gap). With the hydroxyl, 13 r²SCAN levels differed in VASP by 0.02 eV (2% of the gap), and 11 lay on average 0.57 eV over the RPA's, HSE06's 0.36 over, DD-PBE0's 0.04 under and HISS's 0.06 over (19, 12, 1 and 2% of G₀W₀'s gap). The correction for images puts its whole charge at the H, which by a model of two point charges lowers its level by about 0.02 eV.", "lab_check": "We found no measured thermodynamic level or formation energy of this defect in an amorphous film, so those and their trends with composition are unchecked. r²SCAN and HSE06 make H a shallow donor in crystalline ZnO, In₂O₃ and β-Ga₂O₃, as H or muonium is observed to be, while DD-PBE0 and HISS put its (+1/−1) level 0.3 eV under β-Ga₂O₃'s conduction edge. In dense amorphous InGaZnO₄ each method makes the lowest H⁺ stabler than the lowest H⁻ up to the conduction edge, in all eight cells, and in HSE06 no neutral atom was stable at any of 58 sites, as measured carriers and muons imply. A hydroxyl beside two trapped electrons, which was searched after that check, is stabler than the cell's lowest H⁺ at the edge in one of them in DD-PBE0 and HISS, and in none in r²SCAN or HSE06. With no bar set, H⁻'s filled level there (at the 50 or so sites where it stood out from the valence band) was on average 27% shallower in HSE06 than a measured state that grows with H but may be OH's, and 3 to 6% deeper in HISS and DD-PBE0. Five of hydrogen's harmonic wavenumbers in crystalline ZnO and In₂O₃ were 5.3% from measured ones in r²SCAN (root mean square, with the stretches' anharmonicity taken out), which just misses our bar of 5%. HSE06's gap of amorphous InGaZnO₄ is 21% under measured ones, and DD-PBE0's and HISS's are 8 to 9% over.", "cell": {"atoms": "In24 Ga24 Zn24 O96", "side_Å": 12.75, "film's_density_g/cm³": 5.84}, "site": "cell 6, site 119, an O that was chosen at random, apart from its cell's others", "cell's_gap_eV": {"r²SCAN": 1.39, "HSE06": 2.47, "DD-PBE0": 3.43, "HISS": 3.43, "HSE06, relaxed": 2.52}, "calculated_static_permittivity_in_the_correction": 13.1, "charges": [{"charge": "+1", "starting_structures": "61, of which 19 went to another place or bonding", "hydrogen_is": "a hydroxyl", "hydrogen": [{"nearest_O_Å": 1.035, "next_O_Å": 1.48, "between_those_O_Å": 2.51, "nearest_O's_metals": "Ga at 1.86 Å (5 O), In at 2.17 Å (6 O)", "Bader_charge_e": 0.64}], "from_the_chosen_site_Å": 3.09, "film's_change": {"furthest_move": "Ga by 1.14 Å", "move_over_0.5_Å": "1 Ga and 5 O", "bonds_broken": "1 In–O, 3 Ga–O and 2 Zn–O", "bonds_made": "1 In–O, 3 Ga–O and 1 Zn–O"}, "atoms_within_3.5_Å_xyz": "H 0.00 0.00 0.00; O 0.60 0.34 0.77; O -0.89 -0.69 -0.97; Ga 0.33 -0.93 2.10; Zn -0.20 0.59 -2.57; O -0.41 2.26 -1.39; In 2.76 0.19 0.60; O -0.06 -2.54 1.32; In -2.77 0.20 -0.93; In -0.74 -2.82 -0.70; O -2.49 1.70 0.65; O -1.63 -0.59 2.66; Zn -1.98 1.29 2.44; O 2.29 -1.35 2.13; In -0.93 3.28 0.38; O 2.65 2.09 -0.69", "H's_wavenumbers_cm⁻¹": [2407, 1228, 1109], "formation_energy_eV": {"r²SCAN": -0.75, "HSE06": -0.56, "DD-PBE0": -0.16, "HISS": -0.18, "HSE06, relaxed": -0.53}, "of_which_the_images'_correction_in_r²SCAN_eV": 0.06}, {"charge": "0", "searched_without": "any start from the hydroxyl beside trapped electrons, which with one electron may be a form too, and the lowest", "starting_structures": "2, of which 2 gave electrons to the conduction band", "no_form": "r²SCAN found none here, and the hybrids weren't tried."}, {"charge": "−1", "searched_as": "H⁻ on metal", "starting_structures": "45, of which 13 went to another place or bonding and 9 gave electrons to the conduction band", "hydrogen_is": "H on metal", "hydrogen": [{"nearest_O_Å": 2.539, "its_metals": "Zn at 1.69 Å (4 O), In at 1.85 Å (5 O)", "Bader_charge_e": -0.45}], "from_the_chosen_site_Å": 3.39, "film's_change": {"furthest_move": "O by 1.34 Å", "move_over_0.5_Å": "2 O", "bonds_broken": "2 In–O", "bonds_made": "1 Ga–O"}, "atoms_within_3.5_Å_xyz": "H 0.00 0.00 0.00; Zn 1.16 0.92 -0.81; In -1.31 0.03 1.30; O -0.31 1.86 -1.70; O -0.01 -1.33 2.18; O 1.01 2.34 0.77; O 1.85 -0.63 -1.83; O -2.36 -1.43 0.06; O 0.30 -2.73 -0.52; O -2.43 1.57 0.11; Ga -1.34 -2.29 -1.18; Zn -0.77 2.95 -0.03; O -1.37 -1.02 -2.55; In -2.22 0.99 -2.07; O -1.14 1.63 2.75; Ga 2.07 -2.45 -1.20", "H's_wavenumbers_cm⁻¹": [1726, 854, 614], "highest_filled_Kohn–Sham_level_with_over_8%_on_H,_where_near_or_over_the_valence_edge_eV": {"r²SCAN": -0.91, "HSE06": -1.85, "DD-PBE0": -2.77, "HISS": -2.65, "HSE06, relaxed": -1.91}, "formation_energy_eV": {"r²SCAN": 1.33, "HSE06": 1.16, "DD-PBE0": 0.75, "HISS": 0.78, "HSE06, relaxed": 1.12}, "of_which_the_images'_correction_in_r²SCAN_eV": 0.11, "to_add_for_a_free_energy_eV": {"for its H, against 0.05 bar of H₂": {"100 °C": 0.31}}}, {"charge": "−1", "searched_as": "a hydroxyl beside two trapped electrons", "starting_structures": "93, of which 54 gave electrons to the conduction band, 24 went to another place or bonding and 2 trapped their charge elsewhere in the film", "hydrogen_is": "a hydroxyl", "hydrogen": [{"nearest_O_Å": 0.99, "next_O_Å": 1.62, "between_those_O_Å": 2.58, "nearest_O's_metals": "Zn at 1.98 Å (4 O), In at 2.32 Å (6 O), In at 2.37 Å (7 O)", "Bader_charge_e": 0.61}], "trapped_electrons": {"of_the_highest_filled_level": "Ga with 3 O has 17% (and gains 0.72 e), Zn with 3 O has 16% (and gains 0.38 e), Zn with 4 O has 7% (and gains 0.10 e)", "closest_of_those_metals": "Ga–Zn at 2.46 Å, against 3.03 in the perfect film"}, "from_the_chosen_site_Å": 3.31, "film's_change": {"furthest_move": "O by 2.13 Å", "move_over_0.5_Å": "2 O", "bonds_broken": "1 In–O, 1 Ga–O and 2 Zn–O", "bonds_made": "3 In–O"}, "atoms_within_3.5_Å_xyz": "H 0.00 0.00 0.00; O 0.67 -0.36 -0.63; O -1.39 0.33 0.77; In -0.99 -1.69 -1.67; O 1.12 2.34 -0.41; Zn 2.61 -0.23 -0.27; O -0.41 -2.60 0.26; Ga 1.61 1.66 1.30; In -1.19 -1.44 1.93; In 0.88 1.29 -2.24; Zn -1.24 2.28 0.98; O -0.83 0.22 -2.75; Ga -3.11 0.16 -0.08; O 0.73 -1.43 2.93; Zn 1.49 -2.99 -0.45; O 0.22 2.46 2.32; O -2.94 -1.17 -1.38; O -2.77 1.66 -1.32", "H's_wavenumbers_cm⁻¹": [3160, 1106, 996], "trapped_electrons'_Kohn–Sham_level_eV": {"r²SCAN": -0.7, "HSE06": -1.41, "DD-PBE0": -2.29, "HISS": -2.05, "HSE06, relaxed": -1.42}, "formation_energy_eV": {"r²SCAN": 1.61, "HSE06": 1.45, "DD-PBE0": 1.06, "HISS": 1.21, "HSE06, relaxed": 1.41}, "of_which_the_images'_correction_in_r²SCAN_eV": 0.1, "to_add_for_a_free_energy_eV": {"for its H, against 0.05 bar of H₂": {"100 °C": 0.44}}, "relaxed_at_+1,_in_r²SCAN_at_the_lower_cutoff": {"over_the_form_given_at_+1_eV": 0.14, "film's_furthest_atom_from_its_first_place_Å": 0.44}}], "level_(+1/−1)_from_the_conduction_edge_eV": {"r²SCAN": 1.04, "HSE06": 0.86, "DD-PBE0": 0.45, "HISS": 0.48, "HSE06, relaxed": 0.83}, "that_level_with_each_form_at_−1_eV": {"searched as H⁻ on metal": {"r²SCAN": 1.04, "HSE06": 0.86, "DD-PBE0": 0.45, "HISS": 0.48, "HSE06, relaxed": 0.83}, "searched as a hydroxyl beside two trapped electrons": {"r²SCAN": 1.18, "HSE06": 1.01, "DD-PBE0": 0.61, "HISS": 0.69, "HSE06, relaxed": 0.97}}, "stable_charge_at_the_conduction_edge,_before_any_hop": {"r²SCAN": "+1", "HSE06": "+1", "DD-PBE0": "+1", "HISS": "+1", "HSE06, relaxed": "+1"}, "those_methods_agree_on_it": true, "notes": ["At charge +1, the film doesn't go back once the defect is undone, but in r²SCAN stays 0.59 eV over where it began.", "In the first form at −1, the film doesn't go back once the defect is undone, but in r²SCAN stays 0.24 eV over where it began."], "note_on_the_runs": "A run of rough relaxations has up to four, with the time of all and the steps of the longest.", "run_times": ["rough r²SCAN relaxations of a search, in our DFT code, 47 runs (168 to 169 atoms): 53 to 2,254 s each on 4 vCPUs (AMD EPYC, Intel Xeon).", "relaxations with a learned potential, and not DFT, 2 runs (169 atoms): 6 to 8 s each on one shared H100.", "rough r²SCAN relaxations of a search, in our DFT code, 14 runs (168 to 169 atoms): 51 to 436 s each on 8 vCPUs (AMD EPYC, Intel Xeon).", "r²SCAN relaxation and single point, in our DFT code, 5 runs (168 to 169 atoms): 190 to 529 s each on 8 vCPUs (AMD EPYC, Intel Xeon).", "single points in HSE06, DD-PBE0, HISS, with the search for lower states, in our DFT code, 3 runs (168 to 169 atoms): 37 to 39 s each on one H200.", "HSE06 relaxation and single point, in our DFT code, 3 runs (168 to 169 atoms): 20 to 22 s each on one H200.", "r²SCAN force constants by finite differences, in our DFT code, 3 runs (169 atoms): 244 to 695 s each on 8 vCPUs (AMD EPYC, Intel Xeon).", "the molecule H₂ in each method, in our DFT code (2 atoms): 114 s on 8 vCPUs (AMD EPYC).", "single points in HSE06, DD-PBE0, HISS, with the search for lower states, in our DFT code (169 atoms): 42 s on one H100.", "HSE06 relaxation and single point, in our DFT code (169 atoms): 24 s on one H100.", "r²SCAN relaxation and single point, in our DFT code (168 atoms): 17 s on one H100.", "single points in r²SCAN, HSE06, DD-PBE0, HISS, with the search for lower states, in our DFT code (168 atoms): 146 s on one H100.", "single points in HSE06, with the search for lower states, in our DFT code (168 atoms): 40 s on one H100."]}